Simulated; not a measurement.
{"series": "The residual resistivity of RuSi (CsCl type) as it loses its order", "what_changes": "the long-range chemical order, and lastly the lattice", "about": "These values are gathered from the members' own records, and the series may have further members that aren't given here. A pair of members is compared in the methods that have both. The methods disagree on it if two put it in opposite orders, each by more than any stated margin, and it's otherwise too close to tell if one is within that margin. Signs are counted likewise. A percentage is null where the mean size is within the margin. Agreement between methods doesn't show that they're right.", "quantities": [{"quantity": "the residual resistivity, in µΩ·cm", "methods_and_checks": [{"for": ["an order of 0.91", "an order of 0.75", "an order of 0.51"], "about": "The Kubo–Greenwood formula on plane-wave DFT in VASP, with our own extrapolation from an added scattering rate η to none, in three random supercells of about 200 sites, with their atoms at rest after relaxations by a learned potential and then PBEsol. The cells' scatter leaves a value unsure by several per cent or more, in all the methods alike, so close members' order is unsure. We didn't calculate whether a crystal would hold so much disorder. We compared about 680 of our results with about 3 defects for each 100 sites, in PBEsol, with the dilute limit by another method and program, which they needn't match exactly. In hosts with ample carriers, about 530 defects with no spin gave a median of 0.99 times that limit, with four fifths between 0.78 and 1.22 times, and all between 0.3 and 2.5. Another 70 weak scatterers, whose limit is under 5 µΩ·cm, gave 0.8 to 2.3 times, and 34 that were run with spin 0.2 to 1.9. In semimetals and other hosts with few carriers, 46 gave 0.1 to 3.3 times. That leaves out the cases that we call unresolved and ten whose guests lay in another place, and no larger amount was compared. The functionals share these errors, so their spread is no bound on them. This method narrowly passed its lab check on crystals. r²SCAN (or PBEsol, for three with moments) was off by a factor of 1.32 on average, where our limit for passing is 1.35, against the measured residual resistivities of 21 crystals with 2 to 26% of vacancies or solutes. It gave 0.6 to 1.3 times the measured value, but 3.5 times for one nitride whose perfect crystal is unstable. It put in the right order all ten pairs that differ only in amount, and whose measured values differ by over 20%. None had interstitials or exchanged atoms, and none was of NiAl, TiN, Ru, Mo, Rh or Ir."}, {"for": ["amorphous"], "about": "The Kubo–Greenwood formula on plane-wave DFT in VASP, with our own extrapolation from an added scattering rate η to none, in three glasses of about 140 atoms that a learned potential quenched, with their atoms at rest after relaxations by a learned potential and then PBEsol. The cells' scatter leaves a value unsure by several per cent or more, in all the methods alike, so close members' order is unsure. We haven't tested the size of the glass's cell, or the speed of its quench. This method missed its lab check on glasses. r²SCAN (or PBEsol, for one with moments) was off by a factor of 1.5 on average, where our limit for passing is 1.35, against the measured resistivities of 14 amorphous alloys of transition metals with Si, Al or N. It was too low for 12 of them, and sevenfold too low for the richest in Si. It also put two of Ti with Si in the wrong order, among three pairs that differ only in composition. All were of two elements, only one had N, and none had Cu, Ru, Rh, Ir, B, C, O or two transition metals."}], "members": [{"member": "an order of 0.91", "r²SCAN": 129.0, "PBEsol": 113.0, "LDA": 107.0}, {"member": "an order of 0.75", "note": "Above about 300 µΩ·cm, localisation and the functionals' too small gaps matter, so the true value may be far higher. In the relaxation up to 13% of a cell's atoms on sites moved by over 0.6 Å, so the lattice has partly rebuilt itself, and the name says only how it began. A cell changed its shape by 4%, which a film's surroundings might not allow. A relaxation stopped early, with forces of up to 0.22 eV/Å and pressures of up to 0.2 GPa.", "r²SCAN": 304.0, "PBEsol": 277.0, "LDA": 270.0}, {"member": "an order of 0.51", "note": "Above about 300 µΩ·cm, localisation and the functionals' too small gaps matter, so the true value may be far higher. In the relaxation up to 42% of a cell's atoms on sites moved by over 0.6 Å, so the lattice has partly rebuilt itself, and the name says only how it began. A cell changed its shape by 5%, which a film's surroundings might not allow.", "r²SCAN": 342.0, "PBEsol": 316.0, "LDA": 311.0}, {"member": "amorphous", "note": "Above about 300 µΩ·cm, localisation and the functionals' too small gaps matter, so the true value may be far higher.", "r²SCAN": 407.0, "PBEsol": 370.0, "LDA": 364.0}], "agreement": {"margin": 2.0, "all methods": {"on_each_member's_sign": {"agree": 4, "disagree": 0}, "on_each_pair's_order": {"agree": 6, "disagree": 0}}, "PBEsol against r²SCAN": {"on_each_member's_sign": {"agree": 4, "disagree": 0}, "on_each_pair's_order": {"agree": 6, "disagree": 0}, "mean_difference": -26.5, "mean_absolute_difference_as_percent_of_the_mean_size": 9.0, "mean_absolute_difference_in_changes_between_members_as_percent_of_their_mean_size": 7.3}, "LDA against r²SCAN": {"on_each_member's_sign": {"agree": 4, "disagree": 0}, "on_each_pair's_order": {"agree": 6, "disagree": 0}, "mean_difference": -32.5, "mean_absolute_difference_as_percent_of_the_mean_size": 11.0, "mean_absolute_difference_in_changes_between_members_as_percent_of_their_mean_size": 7.6}}}]}